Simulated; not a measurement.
{"formula": "NbWCr4", "space_group": "F-43m", "property": "optical response and colour of a metal", "method": {"name": "r²SCAN", "program": "dft", "known_error": "In our tests on 21 metals, its reflectance near 633 nm missed the measured one by 4 percentage points in the median, but by 19 to 28 in copper, TiN and AuAl₂, and in an earlier test by 38 in VN."}, "notes": ["The spectrum is that of independent particles, without local fields or spin–orbit coupling. The free electrons' damping isn't calculated, but taken as 0.1 eV. The transitions between bands are smeared by 0.1 eV, and their lifetimes, which would smooth peaks and dips, are left out.", "A reflectance is a flat surface's at normal incidence, and the colour is that of its mirror reflection in daylight. They and ε are means over polarisations. The film is free-standing and has that mean ε, and the sunlight is AM1.5G. The sphere is far smaller than the wavelength, and a value for a range is a mean over photon energy.", "These are the figures of the magnetic order that is given, and can change much with that order. The plasma energy and colour can be far off if the moments are false.", "The lowest plasmon is taken as the first energy at which ε₁ rises through zero with an ε₂ under 2, or under 5 if that zero is sharp. The strongest peak of energy loss can lie far higher. Over 8 eV ε₁ often grazes zero, so the plasmon can be many eV wide, and another zero could have counted. Its energy hasn't been tested against measurement.", "The remaining notes are on the crystal's structure and ground state.", "r²SCAN puts the magnetic metals Cr, Fe and Co too low in energy beside many of their compounds, so one that has been made can seem unstable, most of all where that element is among its competing phases."], "caution": "The crystal's structure or ground state is in some doubt; see the notes after the results.", "structure": {"cell": {"a": 6.839}, "sites": [["Nb", "4a", 0, 0, 0], ["W", "4c", 0.25, 0.25, 0.25], ["Cr", "16e", 0.6248, 0.6248, 0.6248]], "relaxed_in": "r²SCAN", "starting_structure": "a calculated one from the Alexandria database"}, "values": {"unscreened_plasma_energy_of_free_electrons_eV": 3.69, "lowest_plasmon_eV": 10.55, "interband_onset_eV": null, "reflectance_percent": {"450 nm": 62, "550 nm": 63, "633 nm": 63, "650 nm": 62}, "permittivity_at_633_nm": {"ε1": 11, "ε2": 44}, "interband_ε2": {"0.5 eV": 76, "0.75 eV": 43, "1 eV": 36, "1.25 eV": 36, "1.5 eV": 36, "2 eV": 43, "3 eV": 23, "5 eV": 21}, "colour_CIELAB": {"L*": 83, "a*": -1, "b*": 1, "C*": 1}, "sunlight_absorbed_by_an_opaque_piece_percent": 38, "daylight_through_a_10_nm_film_percent": 9, "absorption_of_a_small_sphere_in_water_um2_per_um3": {"400 to 700 nm": 8.0, "700 to 1350 nm": 3.0}, "mean_interband_ε2_from_800_to_2500_nm": 42}, "ground_state": {"method": "r²SCAN", "program": "dft", "energy_above_hull_meV_per_atom": 238, "magnetic_order": "ferromagnetic", "kind_of_order_is_decided_in_this_method": false}, "notes_on_the_results": {"notes": ["The mean ε₁ first rises through zero at 0.83 eV, but with an ε₂ of 41 that is too damped to count as a plasmon. The lowest zero that is sharp, or has little loss, is the plasmon at 10.55 eV.", "Up to 8 eV, the mean ε₂ of the transitions between bands has a local peak of 44 at 2.0 eV. It is already over 1 at 0.3 eV, the lowest energy that is looked at, so no onset is given. A clear window, in which it stays under 1 just above the plasmon, is looked for only where the plasmon lies under 5 eV.", "Between 0.5 and 5 eV, a small sphere of it in water absorbs with its most prominent peak at 4.68 eV, where its cross-section for each volume is 30 μm² per μm³ and ε is −6.0 + 16i. The sphere's plasmon needs ε₁ near −3.5 and a small ε₂.", "The remaining notes are on the crystal's structure and ground state.", "The magnetic order is undecided, since the lowest states are too close to rank with confidence. DFT often gives a metal weak moments that the real one lacks, so this one's may not be real.", "Spin–orbit coupling takes the ground state's largest spin moment from 0.18 to 0.11 μB."]}, "run_times": {"this_property": ["r²SCAN single point with independent-particle optics (6 atoms, 10×10×10 k-mesh, 99 bands, k·p interpolation between the k-points, spin-polarised): 54 s on 4 vCPUs (Intel Xeon)."]}}